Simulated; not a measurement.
{"formula": "Na6VO5Br", "space_group": "F-43m", "property": "spin–orbit splittings at the band edges", "method": {"name": "r²SCAN with spin–orbit coupling", "program": "dft", "known_error": "In our tests on 11 semiconductors with no atom heavier than tellurium, r²SCAN's split-off energies were typically 5% under the measured ones (in Carrier and Wei, arXiv:cond-mat/0403409), while its gaps are usually too narrow, and its spin splittings have had only one test against measurement (Sakano et al., arXiv:1205.3005)."}, "notes": ["The bands, and so the gap, were made self-consistent with spin–orbit coupling, with no atom moved.", "The remaining notes are on the crystal's structure and ground state.", "In a chromate or an alkali metal's vanadate, the gap in r²SCAN can be too wide, as four were by 15 to 23% in our tests."], "values": {"r²SCAN_gap_without_the_coupling_eV": 3.03, "r²SCAN_gap_with_the_coupling_eV": 3.03, "valence_top_at": "W", "conduction_bottom_at": "X", "valence_spin_splitting_meV": 9, "conduction_spin_splitting_meV": 0, "conduction_spin_splitting_coefficient_α_eV_Å": "under 0.05"}, "structure": {"cell": {"a": 9.554}, "sites": [["Na", "24f", 0.2352, 0, 0], ["V", "4c", 0.25, 0.25, 0.25], ["O", "4a", 0, 0, 0], ["O", "16e", 0.3537, 0.3537, 0.3537], ["Br", "4d", 0.75, 0.75, 0.75]], "relaxed_in": "r²SCAN", "starting_structure": "a calculated one, made by putting other elements into a structure from the Materials Project or the Crystallography Open Database and relaxing it with the learned potential PET-OMat"}, "ground_state": {"method": "r²SCAN", "program": "dft", "energy_above_hull_meV_per_atom": 5, "magnetic_order": "none"}, "notes_on_the_results": {"notes": ["Without the coupling, the valence edge at W has three levels within 67 meV. With it, the second pair of levels there lies 50 meV lower than the first, and the third 67 meV lower. The closest fit to one threefold level has a split-off energy of 14 meV. That doesn't count as a value, since unrelated levels can fit so small an energy by chance.", "Without the coupling, the conduction edge isn't a threefold level that lies clear of the other bands, so it gets no split-off energy.", "Spins at the valence edge: the band's two branches lie 8.8 meV apart. The edge is a valley away from the k-points at which time reversal makes them meet, so it has no linear coefficient.", "Spins at the conduction edge: the band's two branches lie within 1 meV of each other. Near X they have no splitting that is linear in k, or one with a coefficient under 0.05 eV Å. The fit gives about 0.015, which is too small to be resolved here."]}, "run_times": {"this_property": ["r²SCAN+SOC single point with band energies (13 atoms, 4×4×4 k-mesh, with a search for the band edges over many further k-points): 12 s on 16 vCPUs (AMD EPYC)."]}}